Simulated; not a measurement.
{"formula": "SrAl2(PO4)2F2", "space_group": "P2_12_12_1", "property": "Seebeck coefficient against doping and temperature", "of": {"carriers": "holes"}, "method": {"name": "Boltzmann equation at a constant relaxation time, on r²SCAN's bands with spin–orbit coupling", "program": "The DFT code and BoltzTraP2 26.3.1", "known_error": "In our only tests with gaps over 1 eV in r²SCAN, on three oxides and TiCoSb, whose gaps reach 2.2 eV, it fell short of all 14 measured coefficients, typically by a third. Our checks add no k-points between the lines that a note describes, so a value can occasionally be off by several times what they show, above all where many bands cross near an edge, as in a supercell."}, "notes": ["Each mass is that of one parabolic band with as many holes and the same conductivity or Seebeck coefficient.", "The values without an axis are for grains of all orientations side by side.", "While one sign of carrier conducts, the coefficient depends on how the relaxation time changes with energy, and not on its length. The second set of values has scattering in proportion to the density of states, which in doped crystals missed measurements by more, nearly always falling short, and sometimes had the wrong sign.", "Doping only moves the Fermi level in the static crystal's bands, which is crude at 10²¹ per cm³. Phonon drag and polarons are left out, and whether the crystal can be so doped or so heated isn't calculated.", "The remaining notes are on the crystal's structure and ground state.", "The gap in r²SCAN is typically 20 to 30% too narrow, by our tests."], "caution": "Some of these results are doubtful; see the notes after them.", "structure": {"cell": {"a": 4.668, "b": 12.029, "c": 12.206}, "sites": [["Sr", "4a", 0.2473, 0.0042, 0.2633], ["Al", "4a", 0.0054, 0.1439, 0.5021], ["Al", "4a", 0.2475, 0.2499, 0.1067], ["P", "4a", 0.0278, 0.5345, 0.4993], ["P", "4a", 0.2459, 0.2599, 0.7165], ["O", "4a", 0.0118, 0.8058, 0.7188], ["O", "4a", 0.0324, 0.7936, 0.2933], ["O", "4a", 0.092, 0.1055, 0.0948], ["O", "4a", 0.0983, 0.6045, 0.6026], ["O", "4a", 0.1305, 0.6424, 0.1494], ["O", "4a", 0.1506, 0.1618, 0.644], ["O", "4a", 0.2003, 0.9518, 0.9593], ["O", "4a", 0.214, 0.5262, 0.9528], ["F", "4a", 0.0165, 0.2919, 0.9937], ["F", "4a", 0.2145, 0.2632, 0.4614]], "relaxed_in": "r²SCAN", "starting_structure": "a measured one from the Crystallography Open Database"}, "values": {"net_doping_per_cm3": [1e+18, 1e+19, 1e+20, 1e+21], "seebeck_coefficient_microvolt_per_K": {"300 K": [744, 545, 348, 159], "600 K": [809, 611, 413, 216], "900 K": [839, 641, 442, 244]}, "seebeck_coefficient_with_scattering_by_density_of_states_microvolt_per_K": {"300 K": [719, 521, 324, 140], "600 K": [787, 589, 391, 194], "900 K": [820, 622, 423, 225]}, "seebeck_coefficient_by_axis_microvolt_per_K": {"a": {"300 K": [762, 564, 365, 171], "600 K": [821, 622, 424, 226], "900 K": [846, 648, 449, 250]}, "b": {"300 K": [717, 518, 322, 145], "600 K": [800, 602, 404, 211], "900 K": [841, 642, 444, 248]}, "c": {"300 K": [712, 513, 315, 127], "600 K": [772, 574, 375, 178], "900 K": [806, 608, 410, 211]}}, "conductivity_over_relaxation_time_1e18_per_ohm_m_s": {"300 K": [0.0029, 0.029, 0.29, 2.6], "600 K": [0.0022, 0.022, 0.22, 2.1], "900 K": [0.0018, 0.018, 0.18, 1.7]}, "conductivity_over_relaxation_time_by_axis_1e18_per_ohm_m_s": {"a": {"300 K": [0.0055, 0.055, 0.54, 5.3], "600 K": [0.0048, 0.048, 0.48, 4.6], "900 K": [0.004, 0.04, 0.4, 3.9]}, "b": {"300 K": [0.00095, 0.0094, 0.091, 0.73], "600 K": [0.00063, 0.0063, 0.063, 0.58], "900 K": [0.0005, 0.005, 0.05, 0.47]}, "c": {"300 K": [0.0023, 0.023, 0.22, 1.7], "600 K": [0.0013, 0.013, 0.13, 1.1], "900 K": [0.0009, 0.009, 0.089, 0.81]}}, "fermi_level_below_the_valence_band_top_eV": {"300 K": [-0.17, -0.11, -0.05, 0.02], "600 K": [-0.39, -0.27, -0.15, -0.02], "900 K": [-0.62, -0.45, -0.27, -0.08]}, "conductivity_mass_in_electron_masses": {"300 K": [9.7, 9.8, 9.9, 11], "600 K": [13, 13, 13, 13], "900 K": [16, 16, 16, 16]}, "seebeck_mass_in_electron_masses": {"300 K": [7.0, 6.9, 6.9, 6.6], "600 K": [5.8, 5.8, 5.7, 5.5], "900 K": [4.8, 4.8, 4.8, 4.6]}, "highest_power_factor_over_relaxation_time_1e10_W_per_m_K2_s": {"300 K": 6.5, "600 K": 9.9, "900 K": 10}, "doping_at_that_power_factor_per_cm3": {"300 K": 9e+20, "600 K": 1e+21, "900 K": 1e+21}, "seebeck_coefficient_at_that_power_factor_microvolt_per_K": {"300 K": 171, "600 K": 216, "900 K": 244}, "gap_of_these_bands_eV": 6.32}, "ground_state": {"method": "r²SCAN", "program": "dft", "energy_above_hull_meV_per_atom": 0, "magnetic_order": "none"}, "notes_on_the_results": {"notes": ["The holes are so heavy that they may hop rather than move in bands, which the calculation assumes.", "The bands have a gap of 6.32 eV, against a gap of 6.32 eV without spin–orbit coupling.", "The sums count the calculated bands' states within 1.2 eV of the band edges, with BoltzTraP2's limit on the Fermi function's argument (fd._FD_XMAX) set to 60. For the second set, our script finds the mean squared velocity at each energy in bins of 0.005 meV, on up to eight randomly shifted k-meshes.", "BoltzTraP2 interpolated the bands from 154 k-points that symmetry leaves distinct, and misses further points near the edges by about 1 meV. The crystal's lattice planes lie up to 12.2 Å apart, so each k-point near a band edge was put on a line of 12 across the zone, at right angles to those planes. As a check, the sums were repeated with lines of half as many, and with a Fourier series that is smoother from one line to the next, each time with other random shifts. That changes the given tables of Seebeck coefficients and conductivities by 5% or less, with a coefficient's size taken as at least 86 μV/K and at most 500.", "The highest power factor is sought among the dopings of 10¹⁷ to 10²¹ per cm³ that give the coefficient the carriers' own sign, and leave the Fermi level within 0.5 eV of the gap. At 600 and 900 K it is still rising at one of those limits."]}, "run_times": {"this_property": ["r²SCAN+SOC single point with band energies, 3 runs (60 atoms, 12 k-points): from 2.5 min (bands at 7 k-points) to 6.5 min (bands at 59 k-points) on 16 vCPUs (Intel Xeon), summing to 13 min.", "r²SCAN+SOC single point with band energies (60 atoms, 12 k-points, bands at 98 k-points): 15 min on 16 vCPUs (Intel Xeon).", "BoltzTraP2, band interpolation and Boltzmann transport, 3 runs (60 atoms, 56 bands): from 47 s to 95 s (both of those: 154 irreducible k-points) on 4 vCPUs (AMD EPYC), summing to 3.2 min.", "Together these used 7.6 vCPU-hours."]}}